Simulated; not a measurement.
{"formula": "LaNi2GaAs", "space_group": "P4/nmm", "property": "relaxed structure and formation energy", "method": {"name": "r²SCAN", "program": "dft", "known_error": "On compounds other than oxides and halides in our tests, it missed measured formation enthalpies by 0.06 eV per atom and volumes by 1.6% on average. Its competing phases and elements may have used any of our builds. Put on one zero, their energies agreed within 0.13 meV per atom in nine of ten, but about one magnetic run in fifty ended in another state."}, "notes": ["A learned potential took the relaxation's first steps, and DFT finished it. No distortion of lower symmetry was looked for, except any that an order of spins or orbitals brings, so the crystal may be unstable against one.", "The hull is built from a list of measured and predicted phases of these elements, in the same method. Most of those were relaxed by a learned potential and then loosely by DFT, which in a few left the potential's cell as it was.", "In our tests the cohesive energies of 22 transition metals missed by 0.4 eV per atom on average, and a compound carries its elements' errors in proportion.", "The states at the Fermi level are averaged over about 0.1 eV.", "A label such as Ni1 counts that element's sites, in the structure's order.", "Our list of phases has no other structure of this formula, so none was compared."], "structure": {"origin_choice": 2, "cell": {"a": 4.167, "c": 9.786}, "sites": [["La", "2c", 0.25, 0.25, 0.2428], ["Ni", "2a", 0.75, 0.25, 0], ["Ni", "2c", 0.25, 0.25, 0.6307], ["Ga", "2b", 0.75, 0.25, 0.5], ["As", "2c", 0.25, 0.25, 0.8717]], "relaxed_in": "r²SCAN", "before_relaxation": {"source": "a calculated one from the Open Quantum Materials Database", "space_group": "P4/nmm", "origin_choice": 2, "cell": {"a": 4.198, "c": 9.797}, "sites": [["La", "2c", 0.25, 0.25, 0.2415], ["Ni", "2a", 0.75, 0.25, 0], ["Ni", "2c", 0.25, 0.25, 0.6309], ["Ga", "2b", 0.75, 0.25, 0.5], ["As", "2c", 0.25, 0.25, 0.8714]]}}, "values": {"formation_energy_eV_per_atom": -0.816, "energy_above_hull_meV_per_atom": 119, "cohesive_energy_eV_per_atom": 4.61, "band_gap_eV": 0.0, "states_at_fermi_level_per_eV_per_atom": 0.56, "unenhanced_sommerfeld_coefficient_mJ_per_K2_per_mol_of_atoms": 1.32, "density_g_per_cm3": 7.84, "volume_Å3_per_atom": 16.99, "magnetic_order": "none", "dimensions_of_bonding": 3, "is_polar": false, "nearest_neighbours_Å": {"Ni–As": 2.36, "Ni–Ga": 2.44, "La–As": 3.15}, "neighbours": {"La": "4 As at 3.15 Å, 8 Ni (4 at 3.16 and 4 at 3.20 Å) and 4 Ga at 3.27 Å [1 more As at 3.63 Å]", "Ni1": "4 As at 2.43 Å, 4 Ni at 2.95 Å and 4 La at 3.16 Å [NiAs₄ tetrahedron, angles 105 to 118°]", "Ni2": "1 As at 2.36 Å, 4 Ga at 2.44 Å and 4 La at 3.20 Å", "Ga": "4 Ni at 2.44 Å, 4 Ga at 2.95 Å and 4 La at 3.27 Å [distorted cuboctahedron]", "As": "5 Ni (1 at 2.36 and 4 at 2.43 Å) and 4 La at 3.15 Å"}, "lowest_mixture_of_other_formulas": [{"formula": "Ni2Ga", "space_group": "Pmma", "share_of_atoms": 0.6, "formation_energy_eV_per_atom": -0.333, "structure_is_by_analogy": true}, {"formula": "LaAs", "space_group": "Fm-3m", "share_of_atoms": 0.4, "formation_energy_eV_per_atom": -1.838, "structure_is_from": "the Materials Project"}], "energy_above_that_mixture_meV_per_atom": 119}, "notes_on_the_results": {"notes": ["Through its 4 As, La shares edges with 4 La and 4 Ni, and corners with 4 La (La–As–La 138°) and 12 Ni. Through its 4 As, Ni1 shares edges with 4 La and 4 Ni, and corners with 8 La and 8 Ni (Ni–As–Ni 118 to 121°). Through its 1 As, Ni2 shares corners with 4 La and 4 Ni (Ni–As–Ni 121°). That count leaves out Ga.", "The formation energy is relative to double hcp La, ferromagnetic fcc Ni, α-Ga and black As (not its usual form).", "No lower state came from starting with parallel or opposed spins. The first, coarse run had moments, which died in the relaxation."]}, "run_times": {"relaxation_and_ground_state": ["The learned potential PET-OMat, first guess at the structure, which DFT may not use (10 atoms): 15 s on 4 vCPUs (AMD EPYC).", "r²SCAN single point, 10 runs: from 8 s (10 atoms, 216 k-points, light settings) to 36 s (20 atoms, 98 k-points, spin-polarised, light settings) on 4 vCPUs (AMD EPYC), summing to 2.6 min.", "r²SCAN single point, 2 runs (20 atoms, spin-polarised, light settings): 22 s (100 k-points) and 26 s (108 k-points) on 16 vCPUs (AMD EPYC).", "r²SCAN relaxation, 2 runs (10 atoms, 256 k-points, spin-polarised, 5 steps): 14 s each on 16 vCPUs (AMD EPYC).", "r²SCAN single point with band energies (10 atoms, 256 k-points, bands at 144 k-points): 10 s on 16 vCPUs (AMD EPYC).", "Together these used 34 vCPU-minutes."]}}